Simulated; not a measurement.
{"material": "amorphous Ni₅₀B₃₄W₁₀Ta₆", "nominal_atomic_percent": {"B": 34.0, "Ni": 50.0, "Ta": 6.0, "W": 10.0}, "how_its_cells_were_made": "The learned potential PET-MAD-S 1.6 cooled 6 melts of about 100 atoms (starting temperature 3700 to 4100 K) at 100 to 110 K/ps, with its pressure corrected to DFT's, to 45% of their starting temperature, and then to 300 K in a few ps. VASP, in r²SCAN at one k-point, without spin, then relaxed each glass's atoms and volume at 0 K. So fast a quench leaves more disorder than a real glass has, and the composition may really crystallise or unmix.", "cell": "Number 5 of 5. One cell's values scatter about the glass's.", "atoms_in_the_cell": {"B": 34, "Ni": 50, "Ta": 6, "W": 10}, "structure": {"method": "A learned potential's quench, relaxed in r²SCAN by VASP.", "cubic_cell_side_angstrom": 9.989, "positions_angstrom": {"B": [[8.1, 7.18, 8.35], [6.95, 1.77, 1.56], [0.6, 4.63, 1.15], [0.74, 7.55, 6.38], [6.15, 2.02, 4.39], [9.52, 4.07, 7.17], [4.61, 3.59, 7.58], [0.73, 9.26, 4.02], [7.74, 9.16, 4.72], [5.28, 8.51, 1.73], [0.48, 0.35, 8.04], [6.7, 6.89, 9.55], [6.8, 0.62, 7.23], [2.12, 0.67, 6.13], [1.99, 1.88, 3.22], [3.51, 0.83, 9.05], [3.79, 9.64, 6.28], [0.85, 3.72, 8.21], [2.96, 6.24, 7.36], [3.16, 6.02, 0.54], [7.58, 3.17, 9.44], [8.57, 4.01, 3.22], [5.66, 2.9, 0.5], [3.81, 3.26, 5.72], [9.53, 1.71, 5.23], [6.91, 5.03, 5.98], [2.59, 4.5, 4.96], [0.61, 8.12, 0.07], [7.48, 1.4, 9.95], [4.18, 9.74, 2.37], [5.01, 4.51, 2.93], [9.83, 6.81, 2.98], [5.52, 6.06, 3.65], [7.39, 5.92, 0.85]], "Ni": [[9.98, 8.19, 8.14], [1.92, 4.62, 9.68], [3.99, 4.18, 1.23], [2.14, 8.8, 5.45], [7.58, 1.12, 5.5], [0.77, 1.01, 1.91], [7.78, 2.24, 3.3], [5.83, 2.99, 6.06], [3.43, 5.77, 3.32], [4.22, 7.7, 6.86], [3.51, 1.73, 7.11], [1.04, 5.09, 3.23], [2.26, 7.23, 9.14], [0.76, 2.18, 6.95], [5.38, 2.49, 2.55], [4.96, 9.95, 7.94], [8.49, 3.46, 5.42], [2.65, 4.1, 7.23], [8.65, 5.71, 4.2], [6.32, 6.38, 7.65], [2.26, 6.4, 5.52], [3.25, 7.69, 1.73], [1.13, 6.55, 1.2], [1.59, 7.46, 3.51], [1.02, 5.81, 7.62], [2.37, 9.53, 7.85], [0.14, 2.75, 3.65], [5.8, 9.54, 5.79], [6.97, 4.08, 1.7], [0.12, 9.96, 6.11], [7.99, 0.0, 1.44], [9.39, 7.96, 4.72], [7.51, 4.01, 7.55], [3.94, 2.81, 9.33], [6.03, 2.18, 8.44], [3.37, 3.42, 3.52], [8.98, 5.42, 1.87], [9.76, 9.99, 9.87], [0.66, 4.47, 5.53], [3.3, 1.53, 1.69], [6.58, 4.32, 4.11], [1.73, 3.23, 1.69], [8.04, 8.82, 6.72], [6.22, 4.63, 9.51], [2.33, 9.68, 3.07], [9.1, 0.3, 3.76], [4.14, 5.5, 8.72], [0.04, 8.64, 2.07], [8.68, 7.51, 0.3], [1.99, 2.46, 5.13]], "Ta": [[7.25, 9.25, 9.04], [9.09, 4.98, 9.29], [7.41, 7.57, 2.68], [9.18, 2.65, 1.07], [3.98, 1.09, 4.44], [4.26, 8.04, 4.08]], "W": [[5.3, 0.54, 0.55], [6.64, 7.23, 5.26], [1.5, 1.89, 9.43], [4.64, 5.33, 5.77], [8.59, 1.68, 8.06], [2.31, 9.54, 0.52], [6.26, 0.02, 3.26], [8.81, 6.2, 6.57], [5.31, 6.28, 1.38], [4.67, 8.02, 9.49]]}}, "density": {"method": "The volume that VASP's r²SCAN gave after the learned potential's quench.", "known_error": "Against 31 measured amorphous metals it was 3% high on average, and its root-mean-square error in a change was 9%.", "g_per_cm3": 10.4}, "resistivity": {"method": "Calculated by the Kubo–Greenwood formula, in r²SCAN without spin, by our plane-wave PAW DFT code, at 500 eV on a shifted 3×3×3 mesh. The formula's delta function is broadened to a half-width of 0.1 eV at 1/e of its height. The conductivity is averaged over the axes. The structure is VASP's relaxed one, with no thermal motion, so the temperature enters only by the Fermi function. Spin–orbit coupling, localisation beyond the cell, and a real sample's impurities, voids and surfaces are left out.", "known_error": "It narrowly missed our bar on 93 measured amorphous metals with under 40% of Mn, Fe and Co. It was about 10% low on average, and the root-mean-square error of the logarithm was 26% (32% among films), against 53% for one constant. By a split made afterwards, the 71 that are based on transition metals give 21% against 28%, with 83% of clearly different pairs in the right order, where our bar is 85%. All ten that measure over 300 µΩ cm came out at 0.4 to 0.7 of that. Only one of the 93 held nitrogen, and none was a boride or phosphide of an early transition metal.", "at_300_k_microohm_cm": 169.0, "at_other_broadenings_microohm_cm": {"0.05 eV": 174.0, "0.2 eV": 162.0, "0.4 eV": 164.0}, "notes_on_the_results": {"cautions": ["Among the checked alloys that were calculated at 100 to 200 µΩ cm, one constant did as well as this method (22%), so a small difference from another such alloy may not be real."]}}, "density_of_states": {"method": "Our sums over the same levels, in r²SCAN without spin, by our plane-wave PAW DFT code, each broadened by exp(−x²/s²) with s = 0.15 eV, and counting both spins.", "known_error": "It wasn't checked against measurements. A measured Sommerfeld coefficient is larger than the bare one, by the electrons' coupling to vibrations and spins.", "at_the_fermi_level_per_ev_and_atom": 0.5}, "run_times": ["r²SCAN ground state and Kubo–Greenwood sums in our DFT code (100 atoms): 135 s on 16 vCPUs (AMD EPYC)."]}